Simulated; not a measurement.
{"material": "amorphous Nb₀.₇Si₀.₃O₂.₃₅ on InAlAs₂", "family": "amorphous insulators on silicon, germanium and other cubic channels", "design": {"channel": "InAlAs2", "host": "Nb", "guest": "Si", "share": 0.3, "nitrogen": 0}, "what": "one periodic stack of amorphous Nb₀.₇Si₀.₃O₂.₃₅ and InAlAs₂(001), with two interfaces", "formula": "Al24In24Nb30As40O113Si13", "method": "A stack is periodic, with two abrupt interfaces on InAlAs₂(001), and has no native oxide, interlayer, hydrogen or fixed charge. Both of the channel's faces end in Al and In. The insulator has just enough extra anions to take the electrons of the faces' cut bonds. The channel is an unstrained, ordered cell of eight atoms, and not a random alloy. The insulator was melted and quenched between the faces by the learned potential PET-MAD, with every mass set to 25 u, under restraints that keep the channel whole, its back bonds free of anions, the anions apart and the film unpolarised. Then r²SCAN relaxed it for up to about eight steps at one k-point, with the channel's inner planes held, and lined up the two sides by the potentials at their atoms. The insulator's edges are medians over 6 cells of the glass alone, which PET-MAD quenched and r²SCAN relaxed. They are from PBE0 with 1/ε∞ of exact exchange, in one snapshot of PET-MAD's zero-point and 300 K vibrations. The channel's edges are HSE06's at r²SCAN's lattice, with the valence edge raised as spin–orbit coupling raises r²SCAN's. The code is our DFT code, but for the channel's lattice and spin–orbit shift and the glass's ε∞, which are VASP's.", "check_against_measurements": {"summary": "This method failed its check, against internal photoemission from one group on 12 channels and photoemission from seven groups on silicon. Between channels, a change in the insulator's conduction edge over the channel's valence edge was 0.68 eV off (root mean square), where 0.5 was allowed and predicting no change gives 0.70. A change of insulator was 0.69 eV off for electrons, against 0.64, and 0.87 for holes, against 0.92. Without silica, both were about twice as far off as predicting no change. Against internal photoemission, the conduction edges of insulators other than silica lay 0.5 eV too low on silicon, on average, and 0.5 eV too high on germanium. Barriers for holes were 0.7 eV too high on average, and Al₂O₃'s and HfO₂'s on silicon 0.9 to 2.3 eV too high. Nine of the alloy channels weren't compared, SiGe among them. The channel's gap, which the barrier for electrons subtracts, is unchecked, as are the density, the permittivity and the bonds.", "properties": {}}, "caveats": ["The potential feels no long-range field, and it sets where the ions near the interface end up, and so the interface's dipole. Melting eight pairs again in r²SCAN moved their mean barriers by up to 0.7 eV, and the standard errors leave that out.", "A stack has a gap if r²SCAN gives it over 0.3 eV at its one k-point. The others are averaged in, and the mean is unsound if they are the majority.", "By our own rule, a cell is partly crystallised if its cations' strongest Bragg peak is over half a perfect crystal's. Glassy ones have 0.15 to 0.4 of it, and some lie between.", "The hybrid's gaps of these glasses can miss those of real films by about 2 eV either way. Silica's is 9.9 eV against a measured 8.9 (Afanas'ev and Stesmans, 2000)."], "this_stack": {"electron_barrier_ev": -0.105, "hole_barrier_ev": 4.458, "r2scan_gap_at_one_k_point_ev": 0.608}, "mean_of_all_stacks": {"electron_barrier_ev": 0.411, "hole_barrier_ev": 3.941, "percent_with_a_gap": 90.0}, "partly_crystallised": false, "strongest_bragg_peak_of_the_cations": 0.167, "mean_atom_of_the_channel_faces": {"bonds_to_insulator_anions": 2.25, "bonds_to_insulator_cations": 0.188, "bonds_along_the_face": 0.0, "share_with_under_four_bonds": 0.062}, "largest_force_left_ev_angstrom": 0.076, "quench_ps": 13.8, "structure_from_learned_potential": {"lattice_angstrom": [[11.771, 0.0, 0.0], [0.0, 11.771, 0.0], [0.0, 0.0, 34.396]], "sites_fractional": [["Al", 0.9684, 0.9501, 0.4496], ["In", 0.2734, 0.292, 0.4251], ["Al", 0.9607, 0.517, 0.4434], ["In", 0.2609, 0.7577, 0.4134], ["Al", 0.5023, 0.0007, 0.4232], ["In", 0.8081, 0.2766, 0.422], ["Al", 0.4503, 0.4871, 0.4431], ["In", 0.7519, 0.7586, 0.4185], ["As", 0.1109, 0.392, 0.3865], ["As", 0.3835, 0.1315, 0.3852], ["As", 0.1022, 0.8887, 0.3881], ["As", 0.403, 0.6179, 0.3823], ["As", 0.6209, 0.3787, 0.3904], ["As", 0.913, 0.1201, 0.3842], ["As", 0.6112, 0.8804, 0.3785], ["As", 0.8939, 0.6275, 0.3839], ["Al", 0.0109, 0.2565, 0.343], ["In", 0.2468, 0.0043, 0.3433], ["Al", 0.0047, 0.7551, 0.342], ["In", 0.2513, 0.5007, 0.3422], ["Al", 0.5099, 0.2549, 0.3442], ["In", 0.7603, 0.0145, 0.3427], ["Al", 0.5016, 0.7485, 0.3396], ["In", 0.7497, 0.4984, 0.3435], ["As", 0.1142, 0.125, 0.2994], ["As", 0.3858, 0.375, 0.2994], ["As", 0.1142, 0.625, 0.2994], ["As", 0.3858, 0.875, 0.2994], ["As", 0.6142, 0.125, 0.2994], ["As", 0.8858, 0.375, 0.2994], ["As", 0.6142, 0.625, 0.2994], ["As", 0.8858, 0.875, 0.2994], ["Al", 0.0, 0.0, 0.2567], ["In", 0.25, 0.25, 0.2567], ["Al", 0.0, 0.5, 0.2567], ["In", 0.25, 0.75, 0.2567], ["Al", 0.5, 0.0, 0.2567], ["In", 0.75, 0.25, 0.2567], ["Al", 0.5, 0.5, 0.2567], ["In", 0.75, 0.75, 0.2567], ["As", 0.1142, 0.375, 0.2139], ["As", 0.3858, 0.125, 0.2139], ["As", 0.1142, 0.875, 0.2139], ["As", 0.3858, 0.625, 0.2139], ["As", 0.6142, 0.375, 0.2139], ["As", 0.8858, 0.125, 0.2139], ["As", 0.6142, 0.875, 0.2139], ["As", 0.8858, 0.625, 0.2139], ["Al", 0.0, 0.25, 0.1711], ["In", 0.25, 0.0, 0.1711], ["Al", 0.0, 0.75, 0.1711], ["In", 0.25, 0.5, 0.1711], ["Al", 0.5, 0.25, 0.1711], ["In", 0.75, 0.0, 0.1711], ["Al", 0.5, 0.75, 0.1711], ["In", 0.75, 0.5, 0.1711], ["As", 0.1142, 0.125, 0.1283], ["As", 0.3858, 0.375, 0.1283], ["As", 0.1142, 0.625, 0.1283], ["As", 0.3858, 0.875, 0.1283], ["As", 0.6142, 0.125, 0.1283], ["As", 0.8858, 0.375, 0.1283], ["As", 0.6142, 0.625, 0.1283], ["As", 0.8858, 0.875, 0.1283], ["Al", 0.9964, 0.0029, 0.0865], ["In", 0.2344, 0.2651, 0.0866], ["Al", 0.0007, 0.5013, 0.083], ["In", 0.2454, 0.7503, 0.0861], ["Al", 0.4975, 0.0001, 0.0875], ["In", 0.7481, 0.2543, 0.0836], ["Al", 0.5026, 0.5025, 0.0856], ["In", 0.7505, 0.7407, 0.0834], ["As", 0.0972, 0.3679, 0.0388], ["As", 0.3827, 0.1349, 0.0516], ["As", 0.1001, 0.871, 0.0451], ["As", 0.3795, 0.6217, 0.045], ["As", 0.619, 0.3879, 0.0414], ["As", 0.8877, 0.1253, 0.0413], ["As", 0.5885, 0.8597, 0.0437], ["As", 0.8879, 0.6252, 0.0382], ["Al", 0.9463, 0.2271, 0.9772], ["In", 0.2489, 0.0034, 0.0152], ["Al", 0.9818, 0.7746, 0.9918], ["In", 0.275, 0.4589, 0.0069], ["Al", 0.4832, 0.2652, 0.0072], ["In", 0.7506, 0.971, 0.0151], ["Al", 0.4433, 0.766, 0.9984], ["In", 0.7774, 0.4777, 0.9935], ["O", 0.5581, 0.9772, 0.5704], ["O", 0.0152, 0.6891, 0.6853], ["Nb", 0.1115, 0.1593, 0.5065], ["O", 0.3835, 0.3212, 0.8118], ["O", 0.5244, 0.5087, 0.8395], ["Nb", 0.4038, 0.48, 0.8108], ["Si", 0.7191, 0.0471, 0.4688], ["Nb", 0.393, 0.1603, 0.8052], ["O", 0.7344, 0.3226, 0.7987], ["O", 0.1681, 0.9215, 0.8873], ["O", 0.4765, 0.914, 0.8032], ["Nb", 0.0762, 0.1514, 0.8142], ["Nb", 0.3458, 0.3936, 0.7144], ["Nb", 0.2894, 0.0101, 0.581], ["Nb", 0.5099, 0.912, 0.5168], ["O", 0.2118, 0.2385, 0.4782], ["O", 0.4633, 0.5075, 0.6874], ["Si", 0.7674, 0.4119, 0.7644], ["O", 0.842, 0.1941, 0.6611], ["O", 0.393, 0.1086, 0.5981], ["Nb", 0.0601, 0.8573, 0.8575], ["O", 0.4565, 0.9311, 0.4653], ["O", 0.0408, 0.0043, 0.8256], ["O", 0.2155, 0.33, 0.7355], ["O", 0.6521, 0.4479, 0.7407], ["O", 0.2565, 0.1569, 0.6877], ["Si", 0.2335, 0.5878, 0.478], ["Nb", 0.846, 0.3522, 0.6747], ["O", 0.8368, 0.7027, 0.7478], ["O", 0.3836, 0.8468, 0.8708], ["Nb", 0.1061, 0.214, 0.7102], ["O", 0.0699, 0.2681, 0.9495], ["O", 0.3803, 0.0598, 0.8492], ["O", 0.8229, 0.5176, 0.788], ["O", 0.4962, 0.7378, 0.7186], ["O", 0.542, 0.8674, 0.65], ["Si", 0.6105, 0.3579, 0.6158], ["Si", 0.06, 0.0058, 0.6437], ["Nb", 0.9027, 0.9498, 0.9389], ["O", 0.3207, 0.8747, 0.6156], ["O", 0.6718, 0.6455, 0.6904], ["Si", 0.0021, 0.6923, 0.4877], ["O", 0.8284, 0.4119, 0.5361], ["Nb", 0.3028, 0.7141, 0.8391], ["O", 0.7912, 0.809, 0.673], ["O", 0.5853, 0.9788, 0.8643], ["O", 0.4804, 0.4066, 0.6182], ["O", 0.699, 0.3765, 0.874], ["Nb", 0.6359, 0.8139, 0.688], ["O", 0.463, 0.7041, 0.9531], ["O", 0.6662, 0.4374, 0.583], ["O", 0.2788, 0.7137, 0.4703], ["Nb", 0.5726, 0.2449, 0.4781], ["O", 0.2703, 0.5431, 0.5959], ["Nb", 0.6505, 0.518, 0.8907], ["O", 0.2886, 0.5551, 0.9527], ["O", 0.4336, 0.6685, 0.6374], ["O", 0.1833, 0.7986, 0.82], ["O", 0.4998, 0.5192, 0.9144], ["O", 0.455, 0.3341, 0.4523], ["O", 0.6897, 0.807, 0.8036], ["O", 0.6877, 0.3636, 0.6547], ["Nb", 0.3728, 0.8091, 0.6593], ["O", 0.095, 0.5964, 0.4628], ["O", 0.6247, 0.3659, 0.51], ["O", 0.9974, 0.818, 0.4703], ["O", 0.853, 0.5198, 0.684], ["O", 0.0174, 0.3186, 0.6868], ["O", 0.7571, 0.1334, 0.8533], ["O", 0.0404, 0.6571, 0.9637], ["O", 0.8462, 0.8457, 0.982], ["Nb", 0.1299, 0.5906, 0.5673], ["O", 0.532, 0.7558, 0.5215], ["O", 0.4367, 0.2736, 0.7085], ["O", 0.4544, 0.979, 0.9292], ["O", 0.6586, 0.9754, 0.5028], ["O", 0.4175, 0.7089, 0.8033], ["Nb", 0.5566, 0.8, 0.7745], ["O", 0.5583, 0.1607, 0.98], ["Nb", 0.8595, 0.672, 0.6969], ["O", 0.7162, 0.9917, 0.9476], ["O", 0.4179, 0.0992, 0.7558], ["O", 0.7461, 0.1823, 0.4792], ["O", 0.7214, 0.045, 0.6231], ["O", 0.2268, 0.7739, 0.9408], ["O", 0.1227, 0.2357, 0.8627], ["Si", 0.4564, 0.9443, 0.8488], ["O", 0.6113, 0.0915, 0.4397], ["O", 0.5126, 0.0931, 0.6643], ["O", 0.4163, 0.497, 0.7555], ["O", 0.8524, 0.3346, 0.9758], ["O", 0.233, 0.1519, 0.8011], ["O", 0.0436, 0.4656, 0.5696], ["O", 0.3015, 0.4899, 0.4542], ["Nb", 0.1492, 0.6351, 0.9264], ["O", 0.5273, 0.5761, 0.4716], ["O", 0.6051, 0.6398, 0.7735], ["O", 0.0286, 0.0633, 0.4749], ["O", 0.3623, 0.9382, 0.6947], ["Nb", 0.5649, 0.5708, 0.7241], ["O", 0.0458, 0.6893, 0.5324], ["O", 0.2695, 0.5534, 0.8257], ["O", 0.2358, 0.7291, 0.673], ["O", 0.3564, 0.8811, 0.9875], ["Si", 0.4018, 0.6042, 0.9291], ["O", 0.5564, 0.1631, 0.8192], ["O", 0.0508, 0.1681, 0.7584], ["O", 0.8186, 0.9692, 0.4498], ["O", 0.5981, 0.229, 0.5982], ["O", 0.9218, 0.7432, 0.8245], ["Nb", 0.5799, 0.068, 0.9386], ["O", 0.9138, 0.3413, 0.8853], ["O", 0.6866, 0.7396, 0.4707], ["Nb", 0.7966, 0.6758, 0.8074], ["Nb", 0.5673, 0.0769, 0.6108], ["Nb", 0.3944, 0.0973, 0.7006], ["Nb", 0.2974, 0.9136, 0.931], ["O", 0.8959, 0.6143, 0.4765], ["Nb", 0.8087, 0.283, 0.8449], ["Si", 0.1071, 0.7426, 0.6553], ["O", 0.9142, 0.3826, 0.4495], ["O", 0.2272, 0.5583, 0.5237], ["Si", 0.6064, 0.6609, 0.4958], ["O", 0.2739, 0.4374, 0.6669], ["O", 0.6769, 0.5826, 0.5268], ["Si", 0.6953, 0.4526, 0.5376], ["O", 0.0324, 0.8884, 0.9578], ["O", 0.5868, 0.1724, 0.8973], ["O", 0.9415, 0.0232, 0.6208], ["O", 0.2289, 0.0315, 0.9533], ["O", 0.0989, 0.6845, 0.6128], ["O", 0.1963, 0.0713, 0.5396], ["O", 0.0322, 0.2573, 0.5398], ["Si", 0.6206, 0.1118, 0.8559], ["O", 0.3632, 0.9257, 0.5405], ["O", 0.9425, 0.2459, 0.8181], ["O", 0.9232, 0.9026, 0.8869], ["O", 0.4968, 0.1545, 0.5077], ["O", 0.9057, 0.3873, 0.6221], ["O", 0.6281, 0.8976, 0.7343], ["O", 0.0896, 0.7092, 0.8825], ["O", 0.7247, 0.5342, 0.9364], ["O", 0.0544, 0.0825, 0.6827], ["O", 0.921, 0.1024, 0.9478], ["O", 0.7259, 0.6211, 0.8558], ["Nb", 0.9242, 0.3398, 0.571], ["Si", 0.84, 0.1145, 0.6226], ["O", 0.0755, 0.8747, 0.6544], ["Nb", 0.3771, 0.5185, 0.6336], ["O", 0.8356, 0.3437, 0.731], ["O", 0.3834, 0.344, 0.985], ["O", 0.8522, 0.1984, 0.5848], ["Nb", 0.0631, 0.332, 0.9014], ["O", 0.1193, 0.4798, 0.9051], ["O", 0.3255, 0.6442, 0.8909], ["O", 0.1638, 0.0402, 0.6155]]}, "structure_after_r2scan": {"lattice_angstrom": [[11.771, 0.0, 0.0], [0.0, 11.771, 0.0], [0.0, 0.0, 34.396]], "sites_fractional": [["Al", 0.9739, 0.9459, 0.4485], ["In", 0.2582, 0.2954, 0.4198], ["Al", 0.9545, 0.5192, 0.4424], ["In", 0.2654, 0.7564, 0.4145], ["Al", 0.5015, 0.0024, 0.423], ["In", 0.802, 0.2757, 0.4211], ["Al", 0.4557, 0.4749, 0.4424], ["In", 0.7518, 0.7696, 0.4197], ["As", 0.1001, 0.397, 0.3834], ["As", 0.3811, 0.1356, 0.3862], ["As", 0.1061, 0.8851, 0.389], ["As", 0.4046, 0.6176, 0.3828], ["As", 0.6168, 0.3796, 0.3909], ["As", 0.9115, 0.1202, 0.3852], ["As", 0.6088, 0.8825, 0.3784], ["As", 0.889, 0.6336, 0.3847], ["Al", 0.0066, 0.2546, 0.3419], ["In", 0.2478, 0.004, 0.3432], ["Al", 0.0047, 0.7543, 0.3421], ["In", 0.2516, 0.5029, 0.3417], ["Al", 0.5089, 0.2552, 0.3437], ["In", 0.7607, 0.0145, 0.3424], ["Al", 0.5007, 0.7482, 0.3396], ["In", 0.7488, 0.5003, 0.3438], ["As", 0.1142, 0.125, 0.2994], ["As", 0.3858, 0.375, 0.2994], ["As", 0.1142, 0.625, 0.2994], ["As", 0.3858, 0.875, 0.2994], ["As", 0.6142, 0.125, 0.2994], ["As", 0.8858, 0.375, 0.2994], ["As", 0.6142, 0.625, 0.2994], ["As", 0.8858, 0.875, 0.2994], ["Al", 0.0, 0.0, 0.2567], ["In", 0.25, 0.25, 0.2567], ["Al", 0.0, 0.5, 0.2567], ["In", 0.25, 0.75, 0.2567], ["Al", 0.5, 0.0, 0.2567], ["In", 0.75, 0.25, 0.2567], ["Al", 0.5, 0.5, 0.2567], ["In", 0.75, 0.75, 0.2567], ["As", 0.1142, 0.375, 0.2139], ["As", 0.3858, 0.125, 0.2139], ["As", 0.1142, 0.875, 0.2139], ["As", 0.3858, 0.625, 0.2139], ["As", 0.6142, 0.375, 0.2139], ["As", 0.8858, 0.125, 0.2139], ["As", 0.6142, 0.875, 0.2139], ["As", 0.8858, 0.625, 0.2139], ["Al", 0.0, 0.25, 0.1711], ["In", 0.25, 0.0, 0.1711], ["Al", 0.0, 0.75, 0.1711], ["In", 0.25, 0.5, 0.1711], ["Al", 0.5, 0.25, 0.1711], ["In", 0.75, 0.0, 0.1711], ["Al", 0.5, 0.75, 0.1711], ["In", 0.75, 0.5, 0.1711], ["As", 0.1142, 0.125, 0.1283], ["As", 0.3858, 0.375, 0.1283], ["As", 0.1142, 0.625, 0.1283], ["As", 0.3858, 0.875, 0.1283], ["As", 0.6142, 0.125, 0.1283], ["As", 0.8858, 0.375, 0.1283], ["As", 0.6142, 0.625, 0.1283], ["As", 0.8858, 0.875, 0.1283], ["Al", 0.9989, 0.0001, 0.0866], ["In", 0.2359, 0.2626, 0.0869], ["Al", 0.0043, 0.4971, 0.0829], ["In", 0.2497, 0.7456, 0.0868], ["Al", 0.5008, 0.9967, 0.0877], ["In", 0.7514, 0.2503, 0.0844], ["Al", 0.5051, 0.4997, 0.0859], ["In", 0.7529, 0.7382, 0.084], ["As", 0.0988, 0.3621, 0.0372], ["As", 0.385, 0.1315, 0.052], ["As", 0.1001, 0.8628, 0.0458], ["As", 0.3818, 0.6166, 0.0444], ["As", 0.6204, 0.3814, 0.0412], ["As", 0.892, 0.1238, 0.0408], ["As", 0.5907, 0.8559, 0.0428], ["As", 0.889, 0.6199, 0.0383], ["Al", 0.9499, 0.2204, 0.9762], ["In", 0.2493, 0.9971, 0.0183], ["Al", 0.9854, 0.7654, 0.9929], ["In", 0.2813, 0.4496, 0.007], ["Al", 0.4858, 0.2569, 0.0072], ["In", 0.7549, 0.968, 0.0156], ["Al", 0.4479, 0.759, 0.9982], ["In", 0.782, 0.4662, 0.9946], ["O", 0.5591, 0.9795, 0.5703], ["O", 0.0302, 0.7001, 0.684], ["Nb", 0.1038, 0.1675, 0.5049], ["O", 0.3859, 0.3062, 0.8156], ["O", 0.538, 0.4972, 0.8378], ["Nb", 0.4178, 0.462, 0.81], ["Si", 0.7227, 0.0406, 0.4686], ["Nb", 0.4062, 0.1494, 0.8057], ["O", 0.7511, 0.3151, 0.7979], ["O", 0.1773, 0.9079, 0.8888], ["O", 0.5003, 0.9186, 0.8038], ["Nb", 0.0918, 0.1344, 0.8135], ["Nb", 0.3625, 0.3927, 0.7094], ["Nb", 0.2979, 0.0319, 0.5769], ["Nb", 0.5109, 0.9119, 0.5159], ["O", 0.1849, 0.2524, 0.4727], ["O", 0.4765, 0.5164, 0.6866], ["Si", 0.7843, 0.4056, 0.764], ["O", 0.8494, 0.1959, 0.6603], ["O", 0.4025, 0.1296, 0.5944], ["Nb", 0.0665, 0.8414, 0.8596], ["O", 0.4548, 0.9315, 0.4654], ["O", 0.0594, 0.9877, 0.8244], ["O", 0.2344, 0.3257, 0.7306], ["O", 0.6684, 0.4423, 0.7406], ["O", 0.2712, 0.144, 0.6884], ["Si", 0.2343, 0.5721, 0.475], ["Nb", 0.865, 0.3537, 0.6739], ["O", 0.8547, 0.7008, 0.7486], ["O", 0.4043, 0.8352, 0.8687], ["Nb", 0.1206, 0.2058, 0.7091], ["O", 0.0712, 0.262, 0.9467], ["O", 0.3905, 0.0508, 0.8501], ["O", 0.8392, 0.5114, 0.7878], ["O", 0.5178, 0.7319, 0.7211], ["O", 0.557, 0.8612, 0.6521], ["Si", 0.6364, 0.369, 0.6152], ["Si", 0.0665, 0.0118, 0.6381], ["Nb", 0.9066, 0.9396, 0.9393], ["O", 0.3375, 0.9037, 0.6176], ["O", 0.6912, 0.6408, 0.6912], ["Si", 0.0102, 0.689, 0.4867], ["O", 0.8454, 0.4261, 0.5285], ["Nb", 0.3248, 0.708, 0.8387], ["O", 0.8053, 0.8078, 0.6736], ["O", 0.5966, 0.9774, 0.8683], ["O", 0.5163, 0.4379, 0.6133], ["O", 0.7125, 0.3656, 0.8743], ["Nb", 0.6516, 0.8095, 0.6896], ["O", 0.4716, 0.6977, 0.9528], ["O", 0.7168, 0.4283, 0.5827], ["O", 0.28, 0.6991, 0.4707], ["Nb", 0.5791, 0.2378, 0.4817], ["O", 0.2943, 0.5477, 0.5905], ["Nb", 0.6627, 0.5083, 0.8905], ["O", 0.3, 0.5461, 0.9518], ["O", 0.439, 0.6801, 0.6366], ["O", 0.1964, 0.7804, 0.823], ["O", 0.5114, 0.5132, 0.9133], ["O", 0.4664, 0.3249, 0.4563], ["O", 0.7056, 0.8006, 0.8059], ["O", 0.7048, 0.3746, 0.6558], ["Nb", 0.3835, 0.8237, 0.6582], ["O", 0.0955, 0.5892, 0.4607], ["O", 0.6348, 0.3583, 0.5139], ["O", 0.0062, 0.8153, 0.4703], ["O", 0.8772, 0.5209, 0.6857], ["O", 0.0342, 0.3131, 0.6862], ["O", 0.7664, 0.1297, 0.8576], ["O", 0.0501, 0.6446, 0.9666], ["O", 0.8504, 0.8399, 0.9828], ["Nb", 0.1432, 0.5856, 0.5648], ["O", 0.5281, 0.7554, 0.5214], ["O", 0.452, 0.2741, 0.6998], ["O", 0.4514, 0.976, 0.9293], ["O", 0.6616, 0.9644, 0.5019], ["O", 0.4359, 0.7135, 0.8008], ["Nb", 0.5739, 0.7965, 0.7759], ["O", 0.5644, 0.1496, 0.9819], ["Nb", 0.8775, 0.6732, 0.6977], ["O", 0.7207, 0.9846, 0.9471], ["O", 0.4476, 0.111, 0.7543], ["O", 0.7523, 0.1727, 0.4808], ["O", 0.7268, 0.0515, 0.6195], ["O", 0.2335, 0.7621, 0.9405], ["O", 0.1374, 0.2226, 0.8601], ["Si", 0.4724, 0.9394, 0.8498], ["O", 0.6139, 0.0874, 0.4409], ["O", 0.5212, 0.0844, 0.6609], ["O", 0.436, 0.4785, 0.7547], ["O", 0.8517, 0.3244, 0.9726], ["O", 0.2493, 0.1296, 0.7976], ["O", 0.0497, 0.4672, 0.5707], ["O", 0.3019, 0.4755, 0.4499], ["Nb", 0.1576, 0.6263, 0.9291], ["O", 0.5138, 0.5657, 0.4757], ["O", 0.6261, 0.6346, 0.774], ["O", 0.028, 0.0563, 0.4777], ["O", 0.3835, 0.9358, 0.6996], ["Nb", 0.5829, 0.5669, 0.7243], ["O", 0.0603, 0.6853, 0.5311], ["O", 0.2922, 0.5468, 0.8231], ["O", 0.2448, 0.7479, 0.6712], ["O", 0.3551, 0.872, 0.9881], ["Si", 0.4121, 0.5973, 0.9285], ["O", 0.5671, 0.1609, 0.8226], ["O", 0.0674, 0.1618, 0.7572], ["O", 0.8208, 0.9589, 0.4496], ["O", 0.6064, 0.242, 0.5998], ["O", 0.9356, 0.7329, 0.8252], ["Nb", 0.5829, 0.0591, 0.94], ["O", 0.9347, 0.3424, 0.8796], ["O", 0.6766, 0.7244, 0.4688], ["Nb", 0.8091, 0.6669, 0.808], ["Nb", 0.5733, 0.087, 0.6076], ["Nb", 0.4129, 0.0955, 0.7006], ["Nb", 0.2976, 0.9112, 0.934], ["O", 0.8992, 0.616, 0.4778], ["Nb", 0.8225, 0.2744, 0.8445], ["Si", 0.118, 0.7493, 0.6517], ["O", 0.9045, 0.386, 0.4482], ["O", 0.226, 0.534, 0.5201], ["Si", 0.5971, 0.654, 0.4964], ["O", 0.2942, 0.4403, 0.6616], ["O", 0.6684, 0.5802, 0.5291], ["Si", 0.7104, 0.4531, 0.5357], ["O", 0.0358, 0.873, 0.957], ["O", 0.5908, 0.1704, 0.9008], ["O", 0.9481, 0.0368, 0.6162], ["O", 0.2249, 0.026, 0.9557], ["O", 0.1173, 0.6783, 0.6117], ["O", 0.2147, 0.1015, 0.5355], ["O", 0.0249, 0.2608, 0.5407], ["Si", 0.6299, 0.1116, 0.8599], ["O", 0.3632, 0.9305, 0.5409], ["O", 0.951, 0.2165, 0.8183], ["O", 0.9321, 0.8954, 0.8864], ["O", 0.5051, 0.1433, 0.5111], ["O", 0.9214, 0.3886, 0.623], ["O", 0.646, 0.8942, 0.7355], ["O", 0.0871, 0.6996, 0.8858], ["O", 0.7363, 0.5265, 0.9354], ["O", 0.0666, 0.0794, 0.6793], ["O", 0.9304, 0.0905, 0.9485], ["O", 0.7392, 0.611, 0.8556], ["Nb", 0.9211, 0.3513, 0.5692], ["Si", 0.8435, 0.1238, 0.6202], ["O", 0.0784, 0.8777, 0.6444], ["Nb", 0.3956, 0.5292, 0.6299], ["O", 0.8548, 0.3408, 0.7308], ["O", 0.3885, 0.3355, 0.9832], ["O", 0.8457, 0.2124, 0.5837], ["Nb", 0.0802, 0.3247, 0.8988], ["O", 0.1362, 0.4701, 0.904], ["O", 0.3378, 0.6372, 0.8898], ["O", 0.1691, 0.0529, 0.6105]]}, "definitions": "The barrier for holes is the channel's valence edge less the insulator's, and that for electrons is the insulator's conduction edge less the channel's. By our own rule, the glass's valence edge passes over one filled level for every 20 anions, which in oxides usually puts it 0.2 to 0.7 eV under the highest, and with nitrogen can put it further. Its conduction edge passes over up to as many empty levels that are spread over fewer than ten atoms.", "run_times": ["r²SCAN and HSE06 on the channel's crystal in our DFT code (8 atoms): 322 s on 16 vCPUs (Intel Xeon).", "melt, quench and vibrations of the glass with PET-MAD, 6 runs (104 atoms): 1,826 to 2,383 s each on 4 vCPUs (AMD EPYC, Intel Xeon).", "r²SCAN relaxation of the glass in our DFT code, 6 runs (104 atoms): 190 to 416 s each on 16 vCPUs (AMD EPYC).", "levels of the glass in our DFT code, once with HSE06 and twice with dielectric-dependent PBE0, 6 runs (104 atoms): 345 to 528 s each on 16 vCPUs (AMD EPYC).", "melt and quench of the insulator on the channel with PET-MAD, 10 runs (244 atoms): 637 to 1,493 s each on 16 vCPUs (AMD EPYC, Intel Xeon).", "r²SCAN relaxation of the stack in our DFT code, 10 runs (244 atoms): 249 to 1,093 s each on 16 vCPUs (AMD EPYC, Intel Xeon)."]}